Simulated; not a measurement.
{"formula": "PtSeBr2", "space_group": "P-1", "property": "effective masses", "method": {"name": "r²SCAN+rVV10 without spin–orbit coupling or phonons, as the bare bands' conductivity masses, averaged over each edge's carriers at 300 K", "program": "The DFT code and BoltzTraP2 26.3.1", "known_error": "In our tests against HSE06 with spin–orbit coupling, r²SCAN's mean masses were 8% off for the electrons of 12 semiconductors and 13% off for the holes of nine, which were mostly too light."}, "notes": ["A carrier's mass is the harmonic mean over directions.", "The distance to the next band is the least at one k-point, among the states within 0.1 eV of the edge.", "Spin–orbit coupling on its heavy atoms can change the masses markedly.", "Coordinates of k are in the reciprocal axes of the conventional cell.", "The remaining notes are on the crystal's structure and ground state.", "In our tests on compounds of Rh, Ir, Pd, Pt or Au with oxygen or a halogen, the gap in r²SCAN+rVV10 was typically 30 to 50% narrower than HSE06's, which may itself be too wide."], "caution": "Some of these results are doubtful; see the notes after them.", "structure": {"cell": {"a": 3.991, "b": 6.792, "c": 8.085, "alpha": 72.08, "beta": 82.12, "gamma": 79.98}, "sites": [["Pt", "2i", 0.2327, 0.2373, 0.0017], ["Se", "2i", 0.3459, 0.0037, 0.8251], ["Br", "2i", 0.1307, 0.4684, 0.1992], ["Br", "2i", 0.3308, 0.7937, 0.4283]], "relaxed_in": "r²SCAN+rVV10", "starting_structure": "a calculated one from the Alexandria database"}, "values": {"electron_mass_mₑ": 0.64, "electron_masses_by_direction_mₑ": {"at 17° from [11−1]": 0.31, "at 32° from [1−11]": 0.82, "at 9° from [011]": 4.7}, "electron_mass_within_layers_mₑ": 0.61, "electron_density_of_states_mass_mₑ": 1.4, "effective_density_of_conduction_states_at_300_K_per_cm3": 4.1e+19, "conduction_bottom_at": "zone-boundary point k = (0.5, 0, 0)", "distance_to_the_next_conduction_band_eV": 0.29, "hole_mass_mₑ": 1.2, "hole_masses_by_direction_mₑ": {"at 13° from [11−1]": 0.52, "at 14° from [101]": 3.3, "at 5° from [1−10]": 4.4}, "hole_mass_within_layers_mₑ": 1.7, "hole_density_of_states_mass_mₑ": 3.3, "effective_density_of_valence_states_at_300_K_per_cm3": 1.5e+20, "valence_top_at": "near k = (0.5, 0.39, 0.39)", "distance_to_the_next_valence_band_eV": 0.01}, "ground_state": {"method": "r²SCAN+rVV10", "program": "dft", "energy_above_hull_meV_per_atom": 59, "magnetic_order": "none"}, "notes_on_the_results": {"notes": ["HSE06 puts the valence top at zone-boundary point k = (0.5, 0.5, 0.5), so the holes' masses may differ from these."]}, "run_times": {"this_property": ["r²SCAN+rVV10 single point with band energies, 5 runs (8 atoms, 60 k-points): from 5 s (bands at 291 k-points) to 13 s (bands at 320 k-points) on 16 vCPUs, summing to 45 s.", "r²SCAN+rVV10 single point with band energies (8 atoms, 60 k-points, bands at 2 k-points): 17 s on 4 vCPUs (Intel Xeon).", "BoltzTraP2, band interpolation and Boltzmann transport (8 atoms, 5 bands, 666 irreducible k-points): 11 s on 4 vCPUs (AMD EPYC).", "Together these used 14 vCPU-minutes."]}}